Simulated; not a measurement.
{"material": "amorphous Al₃₉Ba₂₅Zr₂₀Si₁₆ oxide", "nominal_atomic_percent": {"Al": 15.26, "Ba": 9.78, "O": 60.86, "Si": 6.26, "Zr": 7.83}, "how_its_cells_were_made": "The learned potential PET-MAD-S 1.6 cooled 6 melts of about 100 atoms (starting temperature 3400 to 4300 K) at 75 to 94 K/ps, with its pressure corrected to DFT's, to 45% of their starting temperature, and then to 300 K in a few ps. VASP, in r²SCAN+rVV10 without spin, then relaxed each glass's atoms and volume at 0 K. Springs kept the hot anions from pairing. So fast a quench leaves more disorder than a real glass has, and the composition may really crystallise or unmix.", "cell": "Number 4 of 6. One cell's values scatter about the glass's.", "atoms_in_the_cell": {"Al": 14, "Ba": 10, "O": 59, "Si": 6, "Zr": 8}, "structure": {"method": "A learned potential's quench, last relaxed in r²SCAN+rVV10 by our DFT code.", "cubic_cell_side_angstrom": 11.279, "positions_angstrom": {"Al": [[1.09, 2.91, 5.26], [5.46, 8.33, 8.04], [7.21, 4.41, 5.4], [5.67, 2.75, 8.98], [7.89, 4.47, 8.12], [5.82, 0.38, 11.16], [10.78, 6.97, 0.44], [3.1, 0.88, 4.63], [4.59, 5.11, 7.11], [3.11, 1.22, 11.23], [5.36, 3.07, 0.8], [2.52, 9.34, 7.55], [11.23, 0.87, 1.03], [1.87, 6.89, 9.83]], "Ba": [[7.15, 8.55, 0.79], [1.78, 4.09, 0.36], [2.97, 9.13, 1.68], [0.44, 9.96, 10.09], [8.33, 1.41, 3.09], [10.38, 5.47, 3.4], [9.58, 7.33, 7.66], [6.72, 9.2, 5.04], [10.77, 0.37, 6.97], [3.89, 3.95, 3.85]], "O": [[2.13, 11.0, 8.17], [1.53, 0.68, 0.37], [3.27, 6.02, 10.24], [2.97, 5.31, 6.5], [1.3, 4.55, 4.66], [7.43, 2.69, 5.17], [4.22, 9.22, 7.16], [10.11, 10.95, 4.52], [2.08, 2.19, 3.98], [7.2, 5.24, 9.6], [7.82, 5.0, 3.82], [5.62, 5.81, 2.74], [10.05, 0.68, 11.06], [1.05, 7.61, 11.24], [10.67, 5.22, 0.76], [6.46, 3.39, 2.17], [11.01, 2.0, 2.3], [4.11, 1.65, 5.83], [4.73, 4.19, 8.62], [5.07, 1.33, 8.13], [3.76, 2.46, 1.08], [2.89, 2.13, 9.69], [7.38, 0.04, 6.71], [7.84, 5.55, 1.25], [7.01, 2.98, 7.85], [10.48, 8.02, 4.89], [5.36, 9.53, 2.74], [8.83, 1.13, 8.8], [1.07, 9.08, 6.52], [3.76, 0.22, 3.16], [4.17, 11.13, 11.13], [6.1, 0.36, 4.29], [0.27, 5.57, 6.75], [8.23, 9.57, 2.97], [5.92, 2.17, 10.66], [5.16, 6.6, 7.77], [4.84, 7.35, 0.76], [9.57, 4.63, 8.7], [10.85, 2.16, 5.03], [11.08, 10.68, 1.99], [1.68, 7.07, 4.96], [0.9, 5.42, 9.47], [6.11, 0.58, 1.65], [2.01, 8.26, 8.82], [5.63, 8.06, 9.76], [1.47, 2.79, 7.02], [11.05, 2.42, 9.34], [9.64, 9.76, 8.54], [5.5, 4.52, 5.74], [1.7, 0.21, 5.39], [8.91, 3.03, 10.83], [9.52, 7.02, 10.48], [10.26, 7.67, 1.93], [3.09, 5.64, 2.04], [7.11, 8.81, 7.62], [1.1, 9.35, 3.76], [6.99, 10.67, 10.38], [8.06, 5.32, 6.61], [5.11, 4.8, 0.41]], "Si": [[1.59, 5.69, 5.8], [5.34, 11.14, 2.92], [0.8, 8.45, 5.07], [4.53, 5.97, 1.47], [9.64, 1.84, 10.0], [6.97, 4.92, 2.45]], "Zr": [[7.86, 10.54, 8.56], [5.19, 6.14, 9.88], [6.23, 1.53, 6.24], [10.12, 9.27, 3.16], [0.39, 0.62, 3.79], [3.01, 1.45, 7.85], [8.93, 5.05, 10.85], [0.2, 4.11, 8.27]]}}, "density": {"method": "The volume that VASP's r²SCAN+rVV10 gave after the learned potential's quench.", "known_error": "It was 4% from the measured density (root mean square) in 45 oxide glasses and dense films.", "g_per_cm3": 4.16}, "thermal_conductivity": {"method": "Calculated by the harmonic theory of Allen and Feldman, in r²SCAN+rVV10 without spin, by our plane-wave PAW DFT code. That relaxed the cell's atoms again at its volume, to 0.003 eV/Å, and found its force constants by perturbation theory, at 500 eV and Γ. They were interpolated to 4×4×4 wavevectors, with the long-ranged forces of the Born charges. A mode's diffusivity sums its couplings to the others by the heat flux, and we gave that sum's delta function a Gaussian's standard deviation of 1.2 meV, which is four spacings of the lower half of the modes. The modes have Bose–Einstein statistics, and the structure is frozen at every temperature. Anharmonicity, the long free paths of sound waves, any electrons' heat and a film's interfaces are left out.", "known_error": "It usually reads low, and it failed its check on films. For about 55 bulk oxide glasses at room temperature, it gave a median 0.8 of the measured value, and 0.65 to 1.1 for eight in ten. About a quarter of those were measured as diffusivities, which we multiplied by our own heat capacities. For 19 oxide and nitride films the median was 0.8 too, but that range was 0.5 to 1.6, and it predicted the changes between one laboratory's films no better than assuming none. In–Zn and In–Ga–Zn oxides read 0.45 to 0.75, and no oxide of Hf or Zr could be checked. Other temperatures are nearly unchecked, and the cold values can be much lower still, as Si₃N₄'s was at 100 K.", "cautions": ["Some of these results are doubtful; see the notes after them."], "at_300_k_w_per_m_k": 0.67, "along_x_y_and_z_at_300_k_w_per_m_k": [0.638, 0.635, 0.737], "by_temperature_w_per_m_k": {"100 K": 0.366, "150 K": 0.487, "200 K": 0.57, "250 K": 0.628, "300 K": 0.67, "400 K": 0.724, "500 K": 0.755, "600 K": 0.774}, "notes_on_the_results": {"cautions": ["In this cell, some interpolated modes away from Γ are imaginary, and are left out."]}}, "dielectric_response": {"method": "Perturbation theory in r²SCAN+rVV10 by our DFT code, on a shifted 2×2×2 mesh, with the ions' part from the harmonic modes at Γ. One soft mode can dominate that part in a cell.", "known_error": "These weren't themselves checked against measurements. In 356 oxide cells both constants were a median 2% above those of a method in VASP, whose static constant erred by about 25% against measured oxides. That one was 1.6 to 1.8 times too high for five of nine films with much La or Zr, and only 0.4 to 0.6 of the four highest measured constants, those of Nb₂O₅, SrTa₂O₆, LaLuO₃ and a bismuth borate.", "electronic_dielectric_constant": 3.09, "static_dielectric_constant": 12.1, "mean_born_charges_e": {"Al": 2.62, "Ba": 2.7, "O": -2.0, "Si": 3.13, "Zr": 4.43}}, "run_times": ["r²SCAN+rVV10 relaxation, perturbation theory with a field and Allen–Feldman sums in our DFT code (97 atoms): 482 s on 16 vCPUs (AMD EPYC)."]}